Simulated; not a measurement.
{"formula": "Ni6CuZn2", "space_group": "C2/m", "property": "magnetic ground state among collinear orders", "method": {"name": "r²SCAN", "program": "dft", "known_error": "On metals of V to Ni other than oxides and halides in our tests, it told rightly whether a magnet has a net moment or is an antiferromagnet in 82 of 96, made strong magnets' net moments 14% too large on average, and gave moments to 13 of 22 that have no magnetic order. Its competing phases and elements may have used any of our builds. Put on one zero, their energies agreed within 0.13 meV per atom in nine of ten, but about one magnetic run in fifty ended in another state."}, "notes": ["The moments are spins alone, and a site's is that within a sphere whose radius is about 0.4 of its atom's shortest bond.", "A label such as Ni1 counts that element's sites, in the structure's order.", "Moments that are too large can reverse the polarisation's sign, as they do in iron.", "In our tests r²SCAN made most magnetic metals' net moments too large, a few by over half. A weak moment can be several times too large, and even a large one may not be real."], "caution": "Some of these results are doubtful; see the notes after them.", "structure": {"cell": {"a": 7.813, "b": 3.564, "c": 7.468, "beta": 107.31}, "sites": [["Ni", "4i", 0.0029, 0, 0.3389], ["Ni", "4i", 0.3352, 0, 0.1141], ["Ni", "4i", 0.3378, 0, 0.4466], ["Cu", "2a", 0, 0, 0], ["Zn", "4i", 0.3301, 0, 0.777]], "relaxed_in": "r²SCAN", "starting_structure": "a calculated one from the Alexandria database"}, "values": {"magnetic_order": "ferromagnetic", "kind_of_order_is_decided_in_this_method": false, "net_moment_μB_per_formula_unit": 1.9, "magnetisation_T": 0.22, "site_moments_μB": {"Ni1": 0.38, "Ni2": 0.15, "Ni3": 0.57}, "spin_polarisation_at_fermi_level_percent": -54, "list_of_orders": [{"order": "parallel spins", "energy_meV_per_magnetic_atom": 0}, {"order": "spins opposed in none of the Ni1–Ni1 pairs at 2.42 Å, none of the Ni1–Ni3 pairs at 2.50 Å, none of the Ni3–Ni3 pairs at 2.52 Å and all of the Ni1–Ni1 pairs at 5.05 Å", "energy_meV_per_magnetic_atom": 0.7}, {"order": "spins opposed in none of the Ni1–Ni1 pairs at 2.42 Å, all of the Ni1–Ni3 pairs at 2.50 Å, all of the Ni3–Ni3 pairs at 2.52 Å and all of the Ni1–Ni1 pairs at 5.05 Å", "energy_meV_per_magnetic_atom": 22}, {"order": "spins opposed in all of the Ni1–Ni1 pairs at 2.42 Å, none of the Ni1–Ni3 pairs at 2.50 Å, half of the Ni3–Ni3 pairs at 2.52 Å and all of the Ni1–Ni1 pairs at 5.05 Å (0.3 μB on only 2/3 of the Ni)", "energy_meV_per_magnetic_atom": 22}]}, "ground_state": {"method": "r²SCAN", "program": "dft", "energy_above_hull_meV_per_atom": 28}, "notes_on_the_results": {"notes": ["By their coarse meshes of k-points, the list's energies can be several meV off.", "The polarisation is averaged over about 0.1 eV, and is negative since it favours the minority spin.", "The magnetic order is undecided, since the lowest states are too close to rank with confidence. One of them has opposed spins and no net moment, and the values are for another.", "This is the lowest state found from 28 collinear starts. The list's distances and energies, per magnetic atom, are from rougher runs with fewer k-points, on the structure relaxed from parallel spins. With the two compared states relaxed and with the full k-points, the best other state lies 0.4 meV per magnetic atom higher. The list leaves out further states, from +22 up. The atoms that count as magnetic here are 2/3 of the Ni."]}}